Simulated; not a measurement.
{"formula": "Na2Cr3NbSe8", "space_group": "P2/m", "property": "band gap", "method": {"name": "HSE06, without phonons or spin–orbit coupling", "program": "dft", "known_error": "In our tests on 44 magnetic insulators of 3d metals, HSE06 missed the measured gap, mostly an edge of absorption, by 0.7 eV on average, and was usually too wide."}, "notes": ["Whether the gap is direct is judged in the zone of the magnetic cell, which is twice as large as the crystal's primitive cell and folds its bands.", "HSE06 can open a false gap in a magnetic chalcogenide, pnictide or intermetallic compound of V, Cr, Fe, Co or Ni that is really a metal, or make a real gap far too wide: in one of our tests three times the measured one.", "The remaining notes are on the crystal's structure and ground state.", "r²SCAN can choose the wrong magnetic order, or give one to a crystal that really has none."], "structure": {"cell": {"a": 6.301, "b": 7.29, "c": 7.136, "beta": 91.07}, "sites": [["Na", "2i", 0, 0.2397, 0], ["Cr", "1g", 0.5, 0, 0.5], ["Cr", "2k", 0, 0.2527, 0.5], ["Nb", "1h", 0.5, 0.5, 0.5], ["Se", "2m", 0.1617, 0, 0.3057], ["Se", "2n", 0.1607, 0.5, 0.2891], ["Se", "4o", 0.3365, 0.2466, 0.7059]], "relaxed_in": "r²SCAN", "starting_structure": "a calculated one, made by putting other elements into a structure from the Materials Project or the Crystallography Open Database and relaxing it with the learned potential PET-OMat"}, "values": {"band_gap_eV": 0.62, "gap_type": "indirect", "least_direct_gap_eV": 0.65}, "ground_state": {"method": "r²SCAN", "program": "dft", "energy_above_hull_meV_per_atom": 11, "band_gap_eV": 0.33, "magnetic_order": "antiferromagnetic"}, "run_times": {"this_property": ["HSE06 single point with band energies, 2 runs (28 atoms, 12 k-points, bands at 5 k-points, spin-polarised): 77 s to 2.3 min each on 32 vCPUs.", "PBEsol+U single point, 6 runs (28 atoms, 4 k-points, spin-polarised): 22 to 37 s each on 4 vCPUs (Intel Xeon), summing to 3.0 min.", "PBEsol+U search for the lowest filling of the orbitals (28 atoms, 4 k-points, spin-polarised, light settings): 7.7 min on 4 vCPUs (Intel Xeon).", "Together these used 2.6 vCPU-hours."]}}